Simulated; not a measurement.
{"formula": "Ca3SiO", "space_group": "Imma", "property": "lattice thermal conductivity", "of": {"temperature_K": 300}, "method": {"name": "harmonic phonons by finite displacements in r²SCAN", "program": "Our DFT code for the forces and phonopy 4.13 for the interpolation, with our own scripts for the force constants and sums", "known_error": "In our tests of r²SCAN, 11 of 136 crystals with a measured structure had an imaginary mode, and in 7 crystals whose lowest mode was at 20i to 73i cm⁻¹, VASP's lay within 9 cm⁻¹ of it."}, "notes": ["Wavevectors q are in the reciprocal axes of the conventional cell.", "The remaining notes are on the crystal's structure and ground state.", "A measured crystal that otherwise matches it is reported with a distortion to a lower symmetry, which the calculated one lacks."], "caution": "The crystal's structure or ground state is in some doubt; see the notes after the results.", "structure": {"cell": {"a": 6.637, "b": 9.388, "c": 6.66}, "sites": [["Ca", "4e", 0, 0.25, 0.0368], ["Ca", "8g", 0.25, 0.5185, 0.25], ["Si", "4e", 0, 0.25, 0.5011], ["O", "4a", 0, 0, 0]], "relaxed_in": "r²SCAN", "starting_structure": "a calculated one from the Materials Project"}, "values": {"conductivity_W_per_m_K": null}, "ground_state": {"method": "r²SCAN", "program": "our DFT code", "energy_above_hull_meV_per_atom": 0, "magnetic_order": "none"}, "notes_on_the_results": {"notes": ["No conductivity was calculated, since the Boltzmann equation needs every phonon to be real.", "There are imaginary modes at 1 of the 5 wavevectors that were calculated. The lowest calculated mode is 14i cm⁻¹ at the zone-boundary point q = (0, 0, 1). It has 97% of its kinetic energy on Ca. Ca moves furthest. So the crystal would probably distort at 0 K, unless zero-point motion prevents it. Heat can make such a structure stable, which harmonic phonons can't show. The interpolation between the waves goes down to 29i cm⁻¹, which may be its own error.", "The remaining notes are on the crystal's structure and ground state.", "In r²SCAN, a gap as narrow as this crystal's is often half the real one, or less."]}, "run_times": {"this_property": ["Our DFT code, r²SCAN single point (10 atoms, 384 k-points): 9 s on 4 vCPUs (AMD EPYC).", "Our DFT code, r²SCAN single point, 45 runs: from 11 s (10 atoms, 384 k-points) to 69 s (20 atoms, 192 k-points) on 16 vCPUs, summing to 30 min.", "Our DFT code, r²SCAN DFPT permittivity and Born charges with their ground state (10 atoms, 192 k-points, 1,960-point k-mesh for the field's response in a reduced basis): 15 min on 16 vCPUs (AMD EPYC).", "phonopy, phonon spectrum and thermal properties from given force constants (10 atoms): 2 s on 4 vCPUs (Intel Xeon).", "phonopy, phonon density of states from given force constants (10 atoms): 2 s on 4 vCPUs (Intel Xeon).", "Together these used 12 vCPU-hours."]}}